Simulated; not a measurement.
{"material": "Sb(0001) on Y₂Si₂O₇(110) (thortveitite structure)", "family": "metal films on oxides and halides", "design": {"metal": "Sb(0001)", "substrate": "Y2Si2O7(110)"}, "interface": "Sb(0001) on Y₂Si₂O₇(110) (thortveitite structure)", "metal_structure": "α-arsenic", "model": "A clean film on a clean face, at 0 K. It is strained to a common cell with at least six of its atoms to a layer, and never to a smaller one or a multiple of that, even where the two lattices match, so it usually meets the face at many different sites. The work of adhesion is the work to part them, or twice the metal's surface energy if that is less. The contact angle follows from it by the Young–Dupré equation.", "method": "r²SCAN+rVV10 with PAW at 450 eV, in the DFT code. The learned potential PET-MAD searched for the face's reconstruction and the film's placing, and DFT relaxed the lowest that it found, with the ceramic's lower half held and the film's outer layers rigid. There is no dipole correction. Each material's crystal and surface energy, and an insulator's band edges, were calculated once beforehand, and aren't among this design's timed runs.", "check_against_measurements": {"summary": "The work of adhesion was compared with published wetting, mostly read at second hand (Harding 1970, Ogino 1973, Li 1992, Gladkikh 2015, and others). Nearly all is of liquid drops, whose works were divided by 0.78, the median ratio of the liquids' measured tensions to the calculated surface energies. On 46 pairs, changes were 0.73 J/m² off, against 0.84 for predicting none, but changes of substrate alone were no better than predicting none, and Fe, Co and Ni on silica came out about 1 J/m² too low. So the least change is supported only for a change of metal. A single contact angle, fitted to all pairs, does better, at 0.60. Pairs that reacted in the laboratory were left out, though some are allowed here, such as Ti on MgO. The angle was not scored, and the height and the barrier are unchecked. Three pairs that were found later, on Y₂O₃ and BaTiO₃, were missed by 0.4 to 0.6 J/m², and leave those figures nearly as they are. Only 16 of the listed crystals were compared, so the rest are unchecked, as are films of Sb, Bi and compounds.", "properties": {"work of adhesion": {"bar": "missed, with an error in a change of 0.73 J/m² where at most 0.45 was allowed, and 73% of signs right where 80% were needed", "least_change_taken_as_resolved": "0.8 J/m²"}}, "failed": {"a work of adhesion's change between two substrates": "an error in a change of 0.68 J/m², against a bar of 0.45 and 0.60 for predicting no change"}}, "work_of_adhesion_J_per_m2": 0.32, "work_to_part_J_per_m2": 0.32, "work_to_part_before_sides_relax_J_per_m2": 0.34, "work_to_part_by_PET_MAD_J_per_m2": 0.19, "given_back_as_sides_relax_J_per_m2": {"film": 0.01, "ceramic": 0.01}, "contact_angle_degrees": 87, "metal_surface_energy_J_per_m2": 0.3, "ceramic_surface_energy_mean_of_both_faces_J_per_m2": 1.31, "first_layer_above_highest_ceramic_atom_angstrom": 2.73, "first_layer_to_nearest_ceramic_atom": {"Sb–O": {"least_angstrom": 3.04, "mean_angstrom": 3.3, "film_atoms": 8, "film_atoms_near_the_least": 6, "near_means_within_angstrom": 0.35}, "Sb–Y": {"least_angstrom": 3.43, "mean_angstrom": 3.88, "film_atoms": 8, "film_atoms_near_the_least": 5, "near_means_within_angstrom": 0.35}, "Sb–Si": {"least_angstrom": 3.87, "mean_angstrom": 4.31, "film_atoms": 8, "film_atoms_near_the_least": 4, "near_means_within_angstrom": 0.35}}, "in_the_top_angstrom_of_a_cell_of_the_bare_face": "2 O, 1 Y and 1 Si", "area_angstrom2": 132.2, "film_principal_strains": [0.0479, -0.0279], "angle_as_laid_between_film_shortest_in_plane_bond_and_face_shortest_repeat_degrees": 18.0, "k_mesh": [3, 2, 1], "electron_barrier_with_HSE06_edges_eV": 3.28, "ceramic_HSE06_gap_on_its_mesh_eV": 6.62, "barrier_range_over_the_middle_atoms_eV": 0.35, "barrier_definition": "The bulk's HSE06 conduction edge, lined up on the electrostatic potential at the slab's middle atoms, less the slab's r²SCAN+rVV10 Fermi level. The range is the span of those atoms' line-ups. That span is between single sites of a thin, relaxed slab, and isn't the mean's error. In 173 test designs the innermost atoms alone moved the mean by at most about 0.25 eV.", "bulk_HSE06_and_r2SCAN_edges_seconds_on_16_CPUs": 20, "crystals": ["Y₂Si₂O₇ is indexed in C2/m, with a = 6.875 Å, b = 8.963 Å, c = 4.717 Å, β = 101.7°, as DFT relaxed it. It started from the Crystallography Open Database's entry 2013549, which PET-MAD relaxed first.", "Sb is indexed in R-3m, with a = 4.328 Å, c = 11.344 Å, as DFT relaxed it. It started from the Crystallography Open Database's entry 9009655, which PET-MAD relaxed first."], "structure_relaxed_by_PET_MAD": {"cell_angstrom": [[-5.416, 5.605, 0.0], [-12.752, -11.209, 0.0], [0.0, 0.0, 32.622]], "elements": ["O", "O", "O", "O", "O", "O", "O", "O", "O", "O", "Y", "Y", "Y", "Y", "Y", "Si", "Si", "Si", "Si", "Si", "O", "O", "O", "O", "O", "O", "O", "O", "O", "O", "O", "O", "O", "O", "O", "Si", "Si", "Si", "Si", "Si", "Y", "Y", "Y", "Y", "Y", "O", "O", "O", "O", "O", "O", "O", "O", "O", "O", "O", "O", "O", "O", "O", "O", "O", "O", "O", "O", "Y", "Y", "Y", "Y", "Y", "Si", "Si", "Si", "Si", "Si", "O", "O", "O", "O", "O", "O", "O", "O", "O", "O", "O", "O", "O", "O", "O", "Si", "Si", "Si", "Si", "Si", "Y", "Y", "Y", "Y", "Y", "O", "O", "O", "O", "O", "O", "O", "O", "O", "O", "Sb", "Sb", "Sb", "Sb", "Sb", "Sb", "Sb", "Sb", "Sb", "Sb", "Sb", "Sb", "Sb", "Sb", "Sb", "Sb", "Sb", "Sb", "Sb", "Sb", "Sb", "Sb", "Sb", "Sb", "Sb", "Sb", "Sb", "Sb", "Sb", "Sb", "Sb", "Sb", "Sb", "Sb", "Sb", "Sb", "Sb", "Sb", "Sb", "Sb", "Sb", "Sb", "Sb", "Sb", "Sb", "Sb", "Sb", "Sb"], "positions_angstrom": [[-11.657, -2.577, 5.726], [-6.94, -2.577, 5.726], [-7.64, 3.027, 5.726], [-15.675, -8.182, 5.726], [-10.958, -8.182, 5.726], [-8.467, -4.874, 5.5], [-9.166, 0.73, 5.5], [-4.449, 0.73, 5.5], [-12.484, -10.479, 5.5], [-13.184, -4.874, 5.5], [-10.685, -0.68, 6.073], [-5.968, -0.68, 6.073], [-1.251, -0.68, 6.073], [-14.702, -6.285, 6.073], [-9.986, -6.285, 6.073], [-12.335, -3.858, 6.428], [-7.618, -3.858, 6.428], [-8.317, 1.747, 6.428], [-3.6, 1.747, 6.428], [-11.635, -9.462, 6.428], [-11.214, -4.857, 7.148], [-6.497, -4.857, 7.148], [-7.196, 0.748, 7.148], [-2.479, 0.748, 7.148], [-15.931, -4.857, 7.148], [-13.253, -3.304, 7.691], [-8.536, -3.304, 7.691], [-3.819, -3.304, 7.691], [-4.519, 2.3, 7.691], [-12.554, -8.909, 7.691], [-10.031, -1.093, 8.093], [-5.314, -1.093, 8.093], [-6.013, 4.511, 8.093], [-14.048, -6.698, 8.093], [-9.331, -6.698, 8.093], [-9.161, -2.289, 8.805], [-4.444, -2.289, 8.805], [-5.144, 3.315, 8.805], [-13.179, -7.894, 8.805], [-13.878, -2.289, 8.805], [-10.82, -5.302, 9.303], [-6.103, -5.302, 9.303], [-6.802, 0.303, 9.303], [-2.085, 0.303, 9.303], [-15.537, -5.302, 9.303], [-12.706, -1.587, 9.692], [-7.989, -1.587, 9.692], [-3.272, -1.587, 9.692], [-3.972, 4.018, 9.692], [-12.007, -7.192, 9.692], [-10.11, -3.239, 9.723], [-5.394, -3.239, 9.723], [-6.093, 2.366, 9.723], [-14.128, -8.843, 9.723], [-14.827, -3.239, 9.723], [-12.255, -4.583, 10.891], [-7.522, -4.593, 10.905], [-8.226, 1.026, 10.899], [-3.52, 1.024, 10.833], [-16.966, -4.581, 10.87], [-10.383, -0.574, 11.062], [-5.684, -0.572, 11.064], [-0.968, -0.557, 11.091], [-14.412, -6.18, 11.084], [-9.686, -6.175, 11.082], [-11.549, -2.501, 11.376], [-6.833, -2.508, 11.384], [-7.538, 3.115, 11.385], [-15.589, -8.108, 11.381], [-10.857, -8.105, 11.383], [-13.174, -5.495, 11.886], [-8.441, -5.513, 11.894], [-9.152, 0.104, 11.877], [-4.458, 0.154, 11.841], [-17.892, -5.469, 11.875], [-12.987, -1.096, 12.616], [-8.28, -1.083, 12.602], [-3.596, -1.0, 12.623], [-17.024, -6.648, 12.611], [-12.286, -6.669, 12.61], [-8.977, -4.453, 13.016], [-9.711, 1.163, 12.988], [-5.022, 1.334, 12.831], [-13.003, -9.954, 12.949], [-13.721, -4.434, 13.003], [-11.022, -2.885, 13.509], [-6.348, -2.911, 13.536], [-7.128, 2.718, 13.546], [-15.108, -8.497, 13.529], [-10.342, -8.468, 13.53], [-9.918, -3.882, 14.245], [-5.229, -3.915, 14.245], [-5.936, 1.739, 14.154], [-13.948, -9.464, 14.216], [-14.664, -3.886, 14.247], [-12.259, -1.521, 14.647], [-7.56, -1.468, 14.619], [-2.916, -1.422, 14.64], [-16.328, -7.065, 14.626], [-11.561, -7.044, 14.628], [-13.804, -2.922, 15.22], [-9.069, -2.899, 15.208], [-4.377, -2.935, 15.21], [-5.107, 2.717, 15.126], [-13.13, -8.433, 15.166], [-10.649, -5.127, 14.953], [-5.906, -5.202, 14.942], [-6.467, 0.373, 14.808], [-1.81, 0.433, 14.917], [-15.39, -5.148, 14.938], [-17.172, -7.936, 17.99], [-18.352, -3.848, 17.975], [-20.555, -10.891, 17.862], [-21.626, -6.578, 17.971], [-23.819, -13.561, 17.86], [-24.85, -9.363, 17.791], [-26.874, -16.444, 17.978], [-28.058, -12.272, 17.917], [-20.85, -4.24, 19.453], [-16.555, -5.617, 19.563], [-24.158, -7.045, 19.391], [-19.788, -8.463, 19.293], [-27.356, -9.798, 19.261], [-23.056, -11.204, 19.334], [-30.485, -12.656, 19.491], [-26.214, -14.031, 19.428], [-19.141, -5.955, 21.83], [-14.839, -7.356, 21.83], [-22.329, -8.757, 21.83], [-18.027, -10.158, 21.83], [-25.517, -11.559, 21.83], [-21.215, -12.96, 21.83], [-28.705, -14.362, 21.83], [-24.403, -15.763, 21.83], [-17.335, -7.823, 23.34], [-18.45, -3.62, 23.34], [-20.523, -10.625, 23.34], [-21.638, -6.422, 23.34], [-23.712, -13.428, 23.34], [-24.826, -9.224, 23.34], [-26.9, -16.23, 23.34], [-28.014, -12.026, 23.34], [-20.946, -4.087, 25.611], [-16.644, -5.488, 25.611], [-24.134, -6.889, 25.611], [-19.832, -8.29, 25.611], [-27.322, -9.691, 25.611], [-23.02, -11.092, 25.611], [-30.51, -12.494, 25.611], [-26.208, -13.895, 25.611], [-19.141, -5.955, 27.122], [-14.839, -7.356, 27.122], [-22.329, -8.757, 27.122], [-18.027, -10.158, 27.122], [-25.517, -11.559, 27.122], [-21.215, -12.96, 27.122], [-28.705, -14.362, 27.122], [-24.403, -15.763, 27.122]]}, "structure_relaxed_by_DFT": {"cell_angstrom": [[-5.416, 5.605, 0.0], [-12.752, -11.209, 0.0], [0.0, 0.0, 32.622]], "elements": ["O", "O", "O", "O", "O", "O", "O", "O", "O", "O", "Y", "Y", "Y", "Y", "Y", "Si", "Si", "Si", "Si", "Si", "O", "O", "O", "O", "O", "O", "O", "O", "O", "O", "O", "O", "O", "O", "O", "Si", "Si", "Si", "Si", "Si", "Y", "Y", "Y", "Y", "Y", "O", "O", "O", "O", "O", "O", "O", "O", "O", "O", "O", "O", "O", "O", "O", "O", "O", "O", "O", "O", "Y", "Y", "Y", "Y", "Y", "Si", "Si", "Si", "Si", "Si", "O", "O", "O", "O", "O", "O", "O", "O", "O", "O", "O", "O", "O", "O", "O", "Si", "Si", "Si", "Si", "Si", "Y", "Y", "Y", "Y", "Y", "O", "O", "O", "O", "O", "O", "O", "O", "O", "O", "Sb", "Sb", "Sb", "Sb", "Sb", "Sb", "Sb", "Sb", "Sb", "Sb", "Sb", "Sb", "Sb", "Sb", "Sb", "Sb", "Sb", "Sb", "Sb", "Sb", "Sb", "Sb", "Sb", "Sb", "Sb", "Sb", "Sb", "Sb", "Sb", "Sb", "Sb", "Sb", "Sb", "Sb", "Sb", "Sb", "Sb", "Sb", "Sb", "Sb", "Sb", "Sb", "Sb", "Sb", "Sb", "Sb", "Sb", "Sb"], "positions_angstrom": [[-11.657, -2.577, 5.726], [-6.94, -2.577, 5.726], [-7.64, 3.027, 5.726], [-15.675, -8.182, 5.726], [-10.958, -8.182, 5.726], [-8.467, -4.874, 5.5], [-9.166, 0.73, 5.5], [-4.449, 0.73, 5.5], [-12.484, -10.479, 5.5], [-13.184, -4.874, 5.5], [-10.685, -0.68, 6.073], [-5.968, -0.68, 6.073], [-1.251, -0.68, 6.073], [-14.702, -6.285, 6.073], [-9.986, -6.285, 6.073], [-12.335, -3.858, 6.428], [-7.618, -3.858, 6.428], [-8.317, 1.747, 6.428], [-3.6, 1.747, 6.428], [-11.635, -9.462, 6.428], [-11.214, -4.857, 7.148], [-6.497, -4.857, 7.148], [-7.196, 0.748, 7.148], [-2.479, 0.748, 7.148], [-15.931, -4.857, 7.148], [-13.253, -3.304, 7.691], [-8.536, -3.304, 7.691], [-3.819, -3.304, 7.691], [-4.519, 2.3, 7.691], [-12.554, -8.909, 7.691], [-10.031, -1.093, 8.093], [-5.314, -1.093, 8.093], [-6.013, 4.511, 8.093], [-14.048, -6.698, 8.093], [-9.331, -6.698, 8.093], [-9.161, -2.289, 8.805], [-4.444, -2.289, 8.805], [-5.144, 3.315, 8.805], [-13.179, -7.894, 8.805], [-13.878, -2.289, 8.805], [-10.82, -5.302, 9.303], [-6.103, -5.302, 9.303], [-6.802, 0.303, 9.303], [-2.085, 0.303, 9.303], [-15.537, -5.302, 9.303], [-12.706, -1.587, 9.692], [-7.989, -1.587, 9.692], [-3.272, -1.587, 9.692], [-3.972, 4.018, 9.692], [-12.007, -7.192, 9.692], [-10.11, -3.239, 9.723], [-5.394, -3.239, 9.723], [-6.093, 2.366, 9.723], [-14.128, -8.843, 9.723], [-14.827, -3.239, 9.723], [-12.26, -4.576, 10.868], [-7.532, -4.589, 10.881], [-8.227, 1.024, 10.882], [-3.524, 1.025, 10.82], [-16.967, -4.577, 10.858], [-10.388, -0.571, 11.066], [-5.685, -0.574, 11.058], [-0.971, -0.55, 11.095], [-14.419, -6.176, 11.075], [-9.697, -6.172, 11.076], [-11.55, -2.502, 11.371], [-6.833, -2.51, 11.374], [-7.536, 3.109, 11.377], [-15.59, -8.113, 11.366], [-10.86, -8.107, 11.377], [-13.184, -5.479, 11.865], [-8.453, -5.5, 11.876], [-9.151, 0.11, 11.87], [-4.461, 0.156, 11.832], [-17.891, -5.462, 11.871], [-12.997, -1.081, 12.598], [-8.279, -1.075, 12.598], [-3.597, -0.993, 12.616], [-17.021, -6.639, 12.604], [-12.299, -6.65, 12.596], [-8.989, -4.422, 12.985], [-9.703, 1.188, 12.968], [-5.031, 1.344, 12.813], [-12.99, -9.929, 12.938], [-13.735, -4.392, 12.962], [-11.044, -2.884, 13.512], [-6.36, -2.925, 13.521], [-7.152, 2.694, 13.529], [-15.139, -8.534, 13.504], [-10.369, -8.46, 13.533], [-9.922, -3.872, 14.232], [-5.221, -3.906, 14.231], [-5.94, 1.744, 14.139], [-13.956, -9.462, 14.199], [-14.669, -3.87, 14.225], [-12.279, -1.495, 14.625], [-7.546, -1.47, 14.613], [-2.902, -1.426, 14.63], [-16.311, -7.07, 14.612], [-11.591, -7.024, 14.612], [-13.805, -2.912, 15.199], [-9.067, -2.891, 15.19], [-4.39, -2.91, 15.195], [-5.13, 2.75, 15.102], [-13.184, -8.391, 15.15], [-10.627, -5.133, 14.942], [-5.874, -5.205, 14.931], [-6.448, 0.374, 14.806], [-1.786, 0.425, 14.907], [-15.371, -5.149, 14.909], [-17.161, -7.959, 18.013], [-18.352, -3.877, 17.979], [-20.552, -10.849, 17.872], [-21.622, -6.564, 17.982], [-23.759, -13.583, 17.888], [-24.822, -9.371, 17.824], [-26.852, -16.443, 17.967], [-28.01, -12.271, 17.93], [-20.832, -4.244, 19.494], [-16.531, -5.624, 19.566], [-24.147, -7.035, 19.402], [-19.77, -8.455, 19.327], [-27.315, -9.819, 19.316], [-23.041, -11.2, 19.369], [-30.47, -12.675, 19.472], [-26.181, -14.053, 19.447], [-19.148, -5.952, 21.768], [-14.846, -7.353, 21.768], [-22.336, -8.754, 21.768], [-18.034, -10.155, 21.768], [-25.524, -11.556, 21.768], [-21.222, -12.957, 21.768], [-28.712, -14.359, 21.768], [-24.41, -15.76, 21.768], [-17.343, -7.82, 23.278], [-18.457, -3.616, 23.278], [-20.531, -10.622, 23.278], [-21.645, -6.419, 23.278], [-23.719, -13.424, 23.278], [-24.833, -9.221, 23.278], [-26.907, -16.227, 23.278], [-28.021, -12.023, 23.278], [-20.954, -4.084, 25.549], [-16.652, -5.485, 25.549], [-24.142, -6.886, 25.549], [-19.84, -8.287, 25.549], [-27.33, -9.688, 25.549], [-23.028, -11.089, 25.549], [-30.518, -12.49, 25.549], [-26.216, -13.892, 25.549], [-19.148, -5.952, 27.06], [-14.846, -7.353, 27.06], [-22.336, -8.754, 27.06], [-18.034, -10.155, 27.06], [-25.524, -11.556, 27.06], [-21.222, -12.957, 27.06], [-28.712, -14.359, 27.06], [-24.41, -15.76, 27.06]]}, "run_times": ["search of a film's placings with PET-MAD (158 atoms): 110 s on 16 vCPUs (AMD EPYC).", "r²SCAN+rVV10 relaxation of a slab, 5 runs (48 to 158 atoms): 63 to 330 s each on 16 vCPUs (AMD EPYC, Intel Xeon).", "r²SCAN+rVV10 levels of a slab (158 atoms): 137 s on 16 vCPUs (Intel Xeon)."]}